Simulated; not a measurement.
{"formula": "KYSnBr6", "space_group": "P-31c", "property": "orbital make-up of the electronic states", "method": {"name": "r²SCAN+rVV10, with Löwdin's projections of the states", "program": "our DFT code", "known_error": "In our tests on 61 crystals, our DFT code and VASP agreed within 0.05 eV on a centre and 1 point on a share nine times in ten, but another choice of orbitals often changes a share by 10 to 60% of itself, and typically moves a centre by 0.1 eV, or by 0.3 for an early metal's d and 0.7 for a metal's p."}, "notes": ["Our DFT code projects the states on free atoms' orbitals, made orthogonal by Löwdin's method, and our own script averages over energy, so counts and shares are approximate.", "A shell's centre is the mean energy of the middle 80% of its filled states, over all its element's atoms, and its marks are the means around their 10% and 90% points. Its count includes its share of the bonds, so a formally empty shell has one too.", "Energies are from the valence-band top, and states are counted down to −17 eV. A shell may have gaps between its marks, so its centre is a mean and needn't be a level. Weight in a distant band can pull a mark far out, and the centre too.", "The shares of the highest filled and the lowest empty state are means over any states that are degenerate with them. Those within 0.3 eV can differ, since a flatter band nearby can outweigh that state.", "The rest of the states lies in shells that aren't named, such as most elements' outer s, or in no orbital, as between the atoms. Most metals' empty p shells aren't projected on, so their neighbours' counts and shares take in part of that weight.", "The d shell of Y is wide enough to take in part of the neighbours' states, so its weight in the filled states can be too high.", "These states are calculated without spin–orbit coupling, which would split Br 4p and Sn 5p.", "The remaining notes are on the crystal's structure and ground state.", "The gap of a halide in r²SCAN+rVV10 is typically 25 to 35% too narrow, by our tests.", "With spin–orbit coupling a gap in r²SCAN+rVV10 is usually too narrow, so it needn't be nearer the real one than the gap without."], "structure": {"cell": {"a": 7.472, "c": 13.445}, "sites": [["K", "2b", 0, 0, 0], ["Y", "2c", "1/3", "2/3", 0.25], ["Sn", "2d", "2/3", "1/3", 0.25], ["Br", "12i", 0.0174, 0.3733, 0.1296]], "relaxed_in": "r²SCAN+rVV10", "starting_structure": "a calculated one from the Alexandria database"}, "values": {"filled_shells": {"K 3p": {"electrons_per_atom": 6.0, "centre_eV": -12.62, "lower_mark_eV": -12.6, "upper_mark_eV": -12.6}, "Y 4d": {"electrons_per_atom": 1.7, "centre_eV": null, "lower_mark_eV": null, "upper_mark_eV": -1.4}, "Sn 5s": {"electrons_per_atom": 2.0, "centre_eV": -4.59, "lower_mark_eV": -6.7, "upper_mark_eV": 0.0}, "Sn 5p": {"electrons_per_atom": 1.4, "centre_eV": null, "lower_mark_eV": null, "upper_mark_eV": -2.2}, "Br 4p": {"electrons_per_atom": 5.4, "centre_eV": -2.06, "lower_mark_eV": -3.2, "upper_mark_eV": -1.1}}, "shares_within_0.3_eV_of_the_valence_band_top_percent": {"Br 4p": 66, "Sn 5s": 29, "Y 4d": 4, "the rest": 2}, "shares_within_0.3_eV_of_the_conduction_band_bottom_percent": {"Y 4d": 51, "Sn 5p": 31, "Br 4p": 9, "the rest": 8}, "shares_of_the_highest_filled_state_percent": {"Br 4p": 67, "Sn 5s": 28, "Y 4d": 3, "the rest": 2}, "shares_of_the_lowest_empty_state_percent": {"Y 4d": 44, "Sn 5p": 41, "Br 4p": 7, "the rest": 8}}, "ground_state": {"method": "r²SCAN+rVV10", "program": "our DFT code", "energy_above_hull_meV_per_atom": 26, "magnetic_order": "none"}, "notes_on_the_results": {"notes": ["Part of Y 4d lies far down, among the s bands, which pull its lower mark down to −13.6 eV, and can pull its centre too, which comes out at −3.55 eV, so neither is given as a value.", "Part of Sn 5p lies far down, among the s bands, which pull its lower mark down to −14.1 eV, and can pull its centre too, which comes out at −4.08 eV, so neither is given as a value.", "The highest energy at which K 3p holds most of the states is −12.55 eV, and the next band begins 6.35 eV above that."]}, "run_times": {"this_property": ["Our DFT code, r²SCAN+rVV10 single point with density of states (18 atoms, 48 k-points, 405-point k-mesh for the density of states): 32 s on 16 vCPUs (AMD EPYC)."]}}